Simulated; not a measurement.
{"formula": "Ti3RuPd2", "space_group": "P4/mmm", "property": "magnetic ordering temperature, exchange couplings and magnons", "method": {"name": "r²SCAN linear response, with a classical Monte Carlo", "program": "The DFT code and UppASD 6.0.2"}, "notes": ["The spins are turned slightly, with all the electrons free to relax, and the energy is mapped on E = −Σ J e·e over pairs of unit vectors, so a positive J favours parallel spins.", "The Curie–Weiss temperature is much rougher than an ordering temperature, and can have the wrong sign where couplings compete.", "A coupling's neighbours are the number of such pairs that an atom of its first site has, on average.", "An element's sites are numbered as they come in the structure.", "The remaining notes are on the crystal's structure and ground state.", "r²SCAN can give a metal moments that are too large, or that the real one lacks, and can choose the wrong order."], "caution": "Some of these results are doubtful; see the notes after them.", "structure": {"cell": {"a": 3.02, "c": 10.085}, "sites": [["Ti", "1a", 0, 0, 0], ["Ti", "2g", 0, 0, 0.3473], ["Ru", "1d", 0.5, 0.5, 0.5], ["Pd", "2h", 0.5, 0.5, 0.1844]], "relaxed_in": "r²SCAN", "starting_structure": "a calculated one from the Alexandria database"}, "values": {"neel_temperature_K": 147, "mean_field_temperature_K": 258, "curie_weiss_temperature_K": 229, "model_keeps_the_order": true, "magnon_bandwidth_meV": 347, "mean_spins_with_what_they_induce_μB": {"Ti1": 0.91}, "chief_couplings": [{"pair": "Ti1–Ti1", "distance_Å": 3.02, "neighbours": 4, "spins": "parallel", "J_meV": 17.8}, {"pair": "Ti1–Ti1", "distance_Å": 4.27, "neighbours": 4, "spins": "parallel", "J_meV": -0.9}, {"pair": "Ti1–Ti1", "distance_Å": 6.04, "neighbours": 4, "spins": "parallel", "J_meV": -2.7}, {"pair": "Ti1–Ti1", "distance_Å": 6.75, "neighbours": 8, "spins": "parallel", "J_meV": 1.2}, {"pair": "Ti1–Ti1", "distance_Å": 10.53, "neighbours": 8, "spins": "opposed", "J_meV": -0.19}]}, "ground_state": {"method": "r²SCAN", "program": "dft", "energy_above_hull_meV_per_atom": 38, "magnetic_order": "antiferromagnetic"}, "notes_on_the_results": {"notes": ["In this calculation it is a metal.", "All of one atom's couplings add up to: Ti1 +66.7 meV. In such a sum each counts as positive where it favours this order. The model fades them out between 12 and 24 Å, and each sum is of the faded ones, though the chief couplings are given whole. In the model, parallel spins lie 3.7 meV per spin above this order, with the structure held.", "In the model this order is stable against every small turn, so no spiral, canting or other order lies lower.", "Moments this small change their size as they turn, which the model leaves out, so the temperatures may be wrong by a factor of two or more.", "The magnons are from linear spin-wave theory without anisotropy, and long waves travel at 12 km/s. But the long waves depend too much on distant couplings for that to be given as a value. The higher magnons would be broadened by the electrons' spin flips. The model holds these small moments at a fixed size, so its magnons may be far off.", "The response is on a k-mesh of 768 points, with a smearing of 0.1 eV.", "A metal's distant couplings converge slowly. In our test on 142 metals of up to 16 atoms, by the force theorem, a k-mesh 1.5 times as fine, with the couplings faded out by 36 Å, changed the mean-field temperature by a median 1%. It changed those stiffnesses and magnon speeds that we would give as values by a median 3%, and one in ten by over 14%, and it reversed the order's stability against small turns in 9 of the metals."]}, "run_times": {"this_property": ["r²SCAN single point (12 atoms, 98 k-points, spin-polarised, light settings): 15 s on 4 vCPUs (AMD EPYC).", "r²SCAN single point with exchange couplings (12 atoms, 768 k-points, spin-polarised): 9.4 min on 16 vCPUs (Intel Xeon).", "UppASD, classical Heisenberg Monte Carlo temperature scan with the model's ground state and spin waves (2 spins and 652 couplings per cell, supercells of some thousands of spins): 6.0 min on 2 vCPUs (AMD EPYC).", "Together these used 2.7 vCPU-hours."]}}